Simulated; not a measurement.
{"formula": "K4Mn3F12", "space_group": "I4_1/amd", "property": "Bader charges", "method": {"name": "r²SCAN+U (U = 1.7 eV on Mn), with Bader's analysis of the density", "program": "our DFT code", "known_error": "In our tests on over 100 crystals, our DFT code's and VASP's mean charges of an element differed by 0.01 e in the median, and by about 0.3 e at most, in perchlorates, where our DFT code's match a calculation with all the electrons."}, "notes": ["Sites are numbered by element in the order of the structure's list, and are given only where an element's atoms differ by 0.05 e or more.", "A Bader charge is not an oxidation state: in a salt it's usually smaller, and in an alloy it also counts how the atoms share the space.", "Our own script averages the atoms' charges, and gives any maximum of the density on a bond between two like atoms of a non-metal or metalloid to those atoms.", "The remaining notes are on the crystal's structure and ground state.", "In our tests on five chlorides and bromides, the gap in r²SCAN with a U was up to 1.5 eV too narrow. We have tested no fluoride, whose gap may be several eV too narrow.", "r²SCAN+U can choose the wrong magnetic order, or give one to a crystal that really has none."], "structure": {"origin_choice": 2, "cell": {"a": 8.356, "c": 16.31}, "sites": [["K", "16f", 0.2756, 0, 0], ["Mn", "4a", 0, 0.75, 0.125], ["Mn", "8e", 0, 0.25, 0.1205], ["F", "8e", 0, 0.25, 0.0035], ["F", "8e", 0, 0.25, 0.2346], ["F", "16h", 0, 0.0025, 0.8789], ["F", "16h", 0, 0.0299, 0.6305]], "relaxed_in": "r²SCAN+U (U = 1.7 eV on Mn)", "starting_structure": "a measured one from the Crystallography Open Database"}, "values": {"mean_charges_e": {"K": 0.91, "Mn": 1.9, "F": -0.78}, "charges_of_unlike_sites_e": {"Mn1": 1.68, "Mn2": 2.0, "F1": -0.78, "F2": -0.74, "F3": -0.83, "F4": -0.74}, "mean_basin_volumes_Å3": {"K": 19.1, "Mn": 8.1, "F": 15.2}}, "ground_state": {"method": "r²SCAN+U", "program": "our DFT code", "energy_above_hull_meV_per_atom": 0, "magnetic_order": "antiferromagnetic"}, "run_times": {"this_property": ["Our DFT code, r²SCAN+U single point with Bader charges (38 atoms, 75 k-points, spin-polarised): 62 s on 16 vCPUs (AMD EPYC)."]}}